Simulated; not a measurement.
{"material": "amorphous Al₀.₆Y₀.₄O₁.₂₉N₀.₁₄ on GaN", "family": "amorphous insulators on GaN and silicon carbide", "design": {"channel": "GaN", "host": "Al", "guest": "Y", "share": 0.4, "nitrogen": 0.1}, "what": "one cell of amorphous Al₀.₆Y₀.₄O₁.₂₉N₀.₁₄", "formula": "Al28Y19N7O60", "method": "Quenched from the melt with the learned potential PET-MAD, which also gave the vibrations, and relaxed with its cell in r²SCAN (our DFT code). The gap with vibrations is from one snapshot, so its difference from the gap at rest is noisy. A gap is at Γ. It passes over one filled level for every 20 anions, and up to as many empty ones that are spread over fewer than ten atoms. The optical permittivity is from r²SCAN in VASP.", "check_against_measurements": {"summary": "Barriers for holes were compared with 18 photoemission values from three groups, mostly of simple oxides on GaN. A change of insulator within one group's values was 0.63 eV off, against 1.03 eV for predicting no change, but among the metal oxides alone it was hardly better than predicting no change. Barriers for electrons failed the same check (1.6 eV off, no better than no change), and oxynitrides, the interface's own dipole and the other properties are unchecked.", "properties": {"barrier for holes": {"bar": "missed, with an error in a change of 0.63 eV, where 0.5 was allowed and predicting no change gives 1.03", "least_change_taken_as_resolved": "0.65 eV"}}, "failed": {"barrier for electrons": "an error in a change of 1.63 eV, against a bar of 0.50 and 1.60 for predicting no change"}}, "known_limit": "Against 12 measured cases on GaN and SiC, ten of this method's conduction edges were within about 0.8 eV, as often high as low. MgO's was about 3 eV too low, and that of an oxide of Al and Ti 1.5 eV too high. So a change in the barrier for electrons between insulators was no better than predicting none.", "caveats": ["By our own rule, a cell is partly crystallised if its cations' strongest Bragg peak is over half a perfect crystal's. Glassy ones have 0.15 to 0.4 of it, and some lie between.", "The hybrid's gaps of these glasses can miss those of real films by about 2 eV either way. Silica's is 9.9 eV against a measured 8.9 (Afanas'ev and Stesmans, 2000), and MgO's barriers on GaN are 2.3 eV for holes and 0.1 for electrons, against a measured 1.2 and 2.8 (Supardan and colleagues, 2019)."], "quench_ps": 13.8, "partly_crystallised": false, "density_g_cm3": 3.862, "optical_permittivity_zz": 3.327, "gap_ev": {"r2scan": 3.631, "hse06": 4.499, "dielectric_dependent_pbe0": 5.654, "dielectric_dependent_pbe0_with_vibrations": 5.456}, "cations": {"Al": {"anions_around": 4.107, "median_bond_angstrom": 1.783}, "Y": {"anions_around": 6.737, "median_bond_angstrom": 2.325}}, "largest_force_left_ev_angstrom": 0.036, "structure_from_learned_potential": {"lattice_angstrom": [[11.472, 0.0, 0.0], [0.0, 11.472, 0.0], [0.0, 0.0, 11.472]], "sites_fractional": [["O", 0.7202, 0.8299, 0.2918], ["Al", 0.1843, 0.2945, 0.5831], ["N", 0.2527, 0.9977, 0.8724], ["O", 0.4522, 0.8291, 0.2286], ["Al", 0.3675, 0.0998, 0.9098], ["O", 0.4333, 0.0654, 0.5754], ["Y", 0.103, 0.0825, 0.7847], ["Y", 0.0185, 0.4753, 0.1133], ["Al", 0.9878, 0.0183, 0.1723], ["O", 0.2593, 0.6164, 0.7876], ["O", 0.3888, 0.1974, 0.0247], ["Al", 0.0012, 0.6028, 0.3526], ["O", 0.8555, 0.0918, 0.1491], ["Y", 0.8447, 0.6469, 0.6608], ["O", 0.2734, 0.4645, 0.417], ["Y", 0.2211, 0.5946, 0.5828], ["Al", 0.0526, 0.8082, 0.5279], ["Al", 0.161, 0.3665, 0.3502], ["N", 0.9002, 0.1294, 0.6169], ["Y", 0.0238, 0.0717, 0.4694], ["O", 0.2045, 0.157, 0.651], ["O", 0.2177, 0.8176, 0.1016], ["O", 0.0308, 0.5332, 0.9157], ["O", 0.8163, 0.3289, 0.4499], ["O", 0.8585, 0.5883, 0.0641], ["Y", 0.3439, 0.3718, 0.0993], ["O", 0.61, 0.0344, 0.2363], ["O", 0.7115, 0.0225, 0.7807], ["Y", 0.5285, 0.6793, 0.568], ["N", 0.615, 0.3377, 0.7795], ["O", 0.2254, 0.8357, 0.3147], ["Y", 0.512, 0.1314, 0.3892], ["O", 0.9079, 0.1568, 0.8737], ["N", 0.41, 0.5272, 0.6219], ["O", 0.5628, 0.6138, 0.3926], ["O", 0.7886, 0.5189, 0.8202], ["O", 0.1498, 0.925, 0.5473], ["Al", 0.5408, 0.389, 0.2841], ["Y", 0.7418, 0.2539, 0.901], ["O", 0.9153, 0.5147, 0.5406], ["O", 0.3643, 0.4229, 0.8741], ["Al", 0.8577, 0.06, 0.7511], ["Al", 0.9619, 0.385, 0.4693], ["O", 0.4002, 0.7167, 0.9541], ["Al", 0.7142, 0.0411, 0.1203], ["Al", 0.6514, 0.4848, 0.7535], ["Y", 0.165, 0.4159, 0.8478], ["O", 0.8523, 0.6551, 0.3583], ["O", 0.4847, 0.0049, 0.8905], ["O", 0.6387, 0.6676, 0.0553], ["O", 0.0909, 0.6771, 0.4538], ["Al", 0.5346, 0.2067, 0.0779], ["O", 0.509, 0.2513, 0.2236], ["O", 0.8838, 0.7239, 0.8453], ["Al", 0.1766, 0.9425, 0.0032], ["Al", 0.0091, 0.1893, 0.9923], ["O", 0.0538, 0.0414, 0.0299], ["O", 0.2048, 0.4868, 0.0526], ["O", 0.9347, 0.8728, 0.455], ["Al", 0.0031, 0.8098, 0.8043], ["Al", 0.4028, 0.4184, 0.5084], ["O", 0.6582, 0.1235, 0.51], ["Al", 0.5538, 0.7001, 0.9346], ["Al", 0.8066, 0.7961, 0.417], ["N", 0.0101, 0.4429, 0.3174], ["O", 0.5336, 0.923, 0.4325], ["O", 0.0881, 0.0727, 0.2759], ["O", 0.3507, 0.7121, 0.4777], ["Y", 0.2155, 0.6668, 0.9729], ["O", 0.7282, 0.7801, 0.5522], ["Y", 0.6079, 0.9666, 0.6115], ["O", 0.3381, 0.0431, 0.3272], ["Al", 0.23, 0.1209, 0.2397], ["Al", 0.1121, 0.7924, 0.2188], ["N", 0.645, 0.1242, 0.0067], ["Y", 0.3916, 0.8582, 0.821], ["Y", 0.3323, 0.906, 0.4856], ["O", 0.5926, 0.8234, 0.8559], ["O", 0.5445, 0.5856, 0.823], ["Al", 0.8001, 0.1785, 0.5024], ["O", 0.6771, 0.551, 0.6155], ["Al", 0.4829, 0.3219, 0.8589], ["Al", 0.3188, 0.9093, 0.213], ["O", 0.0116, 0.2798, 0.1149], ["Al", 0.3977, 0.5421, 0.7783], ["N", 0.086, 0.2793, 0.4653], ["Al", 0.6359, 0.9691, 0.9111], ["O", 0.0673, 0.6475, 0.2144], ["O", 0.3403, 0.2884, 0.5566], ["O", 0.1096, 0.8142, 0.9124], ["O", 0.5235, 0.3634, 0.431], ["Al", 0.8883, 0.5878, 0.9125], ["O", 0.1582, 0.422, 0.6612], ["O", 0.3981, 0.2038, 0.7953], ["Y", 0.6779, 0.4833, 0.0793], ["O", 0.1208, 0.2416, 0.8976], ["O", 0.4535, 0.8427, 0.6459], ["O", 0.2407, 0.2777, 0.2458], ["O", 0.6904, 0.4196, 0.2588], ["Y", 0.8596, 0.2689, 0.2394], ["O", 0.8701, 0.1296, 0.3727], ["O", 0.9629, 0.9509, 0.7735], ["Al", 0.5805, 0.8936, 0.2916], ["O", 0.9793, 0.8656, 0.1844], ["O", 0.7233, 0.9107, 0.0376], ["Al", 0.3608, 0.1702, 0.6518], ["O", 0.5438, 0.3519, 0.0104], ["O", 0.4521, 0.4871, 0.206], ["O", 0.027, 0.7404, 0.6657], ["Y", 0.7291, 0.5063, 0.433], ["O", 0.8042, 0.3491, 0.0526], ["Y", 0.8011, 0.7649, 0.1277], ["Y", 0.4022, 0.6509, 0.3068], ["O", 0.2661, 0.0235, 0.1212]]}, "structure_after_r2scan": {"lattice_angstrom": [[11.284, -0.086, -0.103], [-0.086, 11.615, -0.219], [-0.103, -0.219, 11.497]], "sites_fractional": [["O", 0.7165, 0.8284, 0.2976], ["Al", 0.175, 0.3033, 0.579], ["N", 0.2622, 0.996, 0.8742], ["O", 0.4477, 0.8281, 0.2445], ["Al", 0.3827, 0.0986, 0.8914], ["O", 0.4168, 0.0748, 0.5744], ["Y", 0.1143, 0.082, 0.7859], ["Y", 0.0138, 0.4693, 0.1073], ["Al", 0.9864, 0.0142, 0.1663], ["O", 0.2636, 0.6242, 0.7862], ["O", 0.3862, 0.1833, 0.0193], ["Al", 0.0035, 0.6023, 0.3449], ["O", 0.8542, 0.0896, 0.1503], ["Y", 0.8502, 0.642, 0.6595], ["O", 0.271, 0.4677, 0.4142], ["Y", 0.2186, 0.5997, 0.5834], ["Al", 0.0555, 0.8109, 0.5277], ["Al", 0.1592, 0.3655, 0.3459], ["N", 0.8984, 0.1299, 0.6179], ["Y", 0.0147, 0.0687, 0.4685], ["O", 0.1943, 0.1744, 0.6536], ["O", 0.2179, 0.8168, 0.1048], ["O", 0.0371, 0.5395, 0.9135], ["O", 0.814, 0.3322, 0.4496], ["O", 0.858, 0.5871, 0.0571], ["Y", 0.332, 0.3568, 0.0972], ["O", 0.6087, 0.0307, 0.2457], ["O", 0.723, 0.021, 0.7902], ["Y", 0.5327, 0.6834, 0.5663], ["N", 0.626, 0.3411, 0.7951], ["O", 0.2167, 0.8428, 0.3188], ["Y", 0.5117, 0.1361, 0.3925], ["O", 0.9192, 0.1551, 0.8744], ["N", 0.4106, 0.5332, 0.6202], ["O", 0.5575, 0.6099, 0.3908], ["O", 0.7994, 0.5253, 0.8103], ["O", 0.1514, 0.9305, 0.5535], ["Al", 0.5357, 0.3867, 0.2808], ["Y", 0.7439, 0.2368, 0.9053], ["O", 0.9176, 0.5245, 0.5255], ["O", 0.3654, 0.4279, 0.866], ["Al", 0.8667, 0.058, 0.7492], ["Al", 0.9611, 0.3914, 0.4618], ["O", 0.398, 0.714, 0.9613], ["Al", 0.7096, 0.0334, 0.1283], ["Al", 0.6574, 0.4841, 0.7543], ["Y", 0.1647, 0.4145, 0.8443], ["O", 0.8546, 0.6552, 0.3346], ["O", 0.4984, 0.0121, 0.8371], ["O", 0.6348, 0.6604, 0.0644], ["O", 0.0916, 0.6813, 0.4492], ["Al", 0.5298, 0.2006, 0.0791], ["O", 0.5091, 0.2448, 0.2248], ["O", 0.8925, 0.7292, 0.8453], ["Al", 0.1848, 0.9426, 0.0043], ["Al", 0.0215, 0.1863, 0.9948], ["O", 0.0579, 0.0388, 0.0291], ["O", 0.2038, 0.4797, 0.0486], ["O", 0.9344, 0.8715, 0.4555], ["Al", 0.0121, 0.8127, 0.8016], ["Al", 0.4009, 0.4238, 0.5046], ["O", 0.6486, 0.1425, 0.527], ["Al", 0.5517, 0.6975, 0.9445], ["Al", 0.8098, 0.786, 0.4127], ["N", 0.011, 0.4429, 0.3111], ["O", 0.5394, 0.9321, 0.448], ["O", 0.0826, 0.0732, 0.2764], ["O", 0.3497, 0.7127, 0.4767], ["Y", 0.2128, 0.6634, 0.9757], ["O", 0.7393, 0.7432, 0.5397], ["Y", 0.5829, 0.9998, 0.6371], ["O", 0.3368, 0.0438, 0.3344], ["Al", 0.2288, 0.1172, 0.2459], ["Al", 0.1088, 0.7912, 0.2169], ["N", 0.6379, 0.1113, 0.0118], ["Y", 0.3881, 0.8484, 0.8208], ["Y", 0.3324, 0.9056, 0.485], ["O", 0.5845, 0.8226, 0.8731], ["O", 0.5496, 0.5849, 0.8279], ["Al", 0.796, 0.1861, 0.5082], ["O", 0.6745, 0.5422, 0.6159], ["Al", 0.4854, 0.3299, 0.8609], ["Al", 0.3157, 0.9076, 0.2193], ["O", 0.0163, 0.2759, 0.1182], ["Al", 0.3997, 0.5465, 0.7764], ["N", 0.0797, 0.2821, 0.4565], ["Al", 0.639, 0.9666, 0.9129], ["O", 0.0725, 0.6448, 0.2081], ["O", 0.3343, 0.2986, 0.5557], ["O", 0.1232, 0.8162, 0.9083], ["O", 0.5211, 0.366, 0.428], ["Al", 0.8945, 0.596, 0.9096], ["O", 0.148, 0.4299, 0.6587], ["O", 0.3995, 0.2126, 0.7914], ["Y", 0.679, 0.4777, 0.074], ["O", 0.1342, 0.2434, 0.9059], ["O", 0.4528, 0.8451, 0.6476], ["O", 0.2412, 0.2715, 0.248], ["O", 0.6862, 0.4208, 0.2536], ["Y", 0.8634, 0.2641, 0.243], ["O", 0.8578, 0.1296, 0.3766], ["O", 0.9724, 0.9506, 0.7678], ["Al", 0.5797, 0.8957, 0.3063], ["O", 0.9768, 0.8635, 0.179], ["O", 0.7241, 0.9052, 0.0436], ["Al", 0.3514, 0.1848, 0.6483], ["O", 0.5357, 0.3435, 0.0155], ["O", 0.4384, 0.477, 0.2069], ["O", 0.0371, 0.7409, 0.6632], ["Y", 0.726, 0.5116, 0.4305], ["O", 0.8092, 0.346, 0.0519], ["Y", 0.7968, 0.7592, 0.1346], ["Y", 0.3948, 0.6439, 0.3068], ["O", 0.2678, 0.0197, 0.1282]]}, "run_times": ["r²SCAN and HSE06 on the channel's crystal in our DFT code (4 atoms): 11 s on 16 vCPUs (Intel Xeon).", "melt, quench and vibrations of the glass with PET-MAD, 6 runs (114 atoms): 3,074 to 3,183 s each on 4 vCPUs (AMD EPYC).", "r²SCAN relaxation of the glass in our DFT code, 6 runs (114 atoms): 112 to 227 s each on 16 vCPUs (AMD EPYC).", "levels of the glass in our DFT code, once with HSE06 and twice with dielectric-dependent PBE0, 6 runs (114 atoms): 201 to 405 s each on 16 vCPUs (AMD EPYC, Intel Xeon).", "melt and quench of the insulator on the channel with PET-MAD, 10 runs (298 atoms): 1,437 to 3,565 s each on 16 vCPUs (AMD EPYC).", "r²SCAN relaxation of the stack in our DFT code, 10 runs (388 atoms): 409 to 1,476 s each on 16 vCPUs (AMD EPYC, Intel Xeon)."]}